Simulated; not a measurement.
{"formula": "Ba2CaReO6", "space_group": "Fm-3m", "property": "magnetic ordering temperature, exchange couplings and magnons", "method": {"name": "r²SCAN linear response, with a classical Monte Carlo", "program": "The DFT code and UppASD 6.0.2"}, "notes": ["These values belong to the calculated collinear order, which may well not be the real one, and another order would have others.", "The spins are turned slightly, with all the electrons free to relax, and the energy is mapped on E = −Σ J e·e over pairs of unit vectors, so a positive J favours parallel spins.", "The Curie–Weiss temperature is much rougher than an ordering temperature, and can have the wrong sign where couplings compete.", "A coupling's neighbours are the number of such pairs that an atom of its first site has, on average.", "The values leave out spin–orbit coupling.", "The remaining notes are on the crystal's structure and ground state.", "Without a U, r²SCAN can turn an insulating oxide or halide with moments into a metal.", "The magnetic orders were compared without spin–orbit coupling, which is strong on Re, and can change which is lowest.", "r²SCAN can give a metal moments that are too large, or that the real one lacks, and can choose the wrong order."], "caution": "Some of these results are doubtful; see the notes after them.", "values": {"curie_temperature_K": 170, "mean_field_temperature_K": 273, "curie_weiss_temperature_K": 273, "model_keeps_the_order": true, "magnon_bandwidth_meV": 214, "mean_spins_with_what_they_induce_μB": {"Re": 1.0}, "chief_couplings": [{"pair": "Re–Re", "distance_Å": 5.92, "neighbours": 12, "J_meV": 7.93}, {"pair": "Re–Re", "distance_Å": 10.25, "neighbours": 24, "J_meV": -0.88}, {"pair": "Re–Re", "distance_Å": 13.24, "neighbours": 24, "J_meV": -0.37}]}, "structure": {"cell": {"a": 8.373}, "sites": [["Ba", "8c", 0.25, 0.25, 0.25], ["Ca", "4a", 0, 0, 0], ["Re", "4b", 0.5, 0.5, 0.5], ["O", "24e", 0.2712, 0, 0]], "relaxed_in": "r²SCAN", "starting_structure": "a measured one from the Crystallography Open Database"}, "ground_state": {"method": "r²SCAN", "program": "dft", "energy_above_hull_meV_per_atom": 0, "magnetic_order": "ferromagnetic"}, "notes_on_the_results": {"notes": ["An oxide or a halide without a gap is often a false metal, whose couplings can be far from the real crystal's.", "In this calculation it is a metal.", "All of one atom's couplings add up to: Re +70.5 meV. The model fades them out between 12 and 24 Å, and each sum is of the faded ones, though the chief couplings are given whole.", "In the model this order is stable against every small turn, so no spiral, canting or other order lies lower.", "Moments this small change their size as they turn, which the model leaves out, so the temperatures may be wrong by a factor of two or more.", "The magnons are from linear spin-wave theory without anisotropy, and the stiffness D of ħω = Dq² is 274 meV Å². That is an exchange stiffness A of 0.75 pJ/m. But the long waves depend too much on distant couplings for that to be given as a value. The higher magnons would be broadened by the electrons' spin flips. The model holds these small moments at a fixed size, so its magnons may be far off.", "The response is on a k-mesh of 729 points, with a smearing of 0.1 eV.", "A metal's distant couplings converge slowly. In our test on 142 metals of up to 16 atoms, by the force theorem, a k-mesh 1.5 times as fine, with the couplings faded out by 36 Å, changed the mean-field temperature by a median 1%. It changed those stiffnesses and magnon speeds that we would give as values by a median 3%, and one in ten by over 14%, and it reversed the order's stability against small turns in 9 of the metals.", "The remaining notes are on the crystal's structure and ground state.", "The Re ions lie on a symmetry axis and, by a rough count from the net moment, may have their d level partly filled. Uniform strains that split it led to no clearly lower state, but no run started from a Jahn–Teller distortion that alternates from ion to ion. So r²SCAN could have missed a gap that needs such a distortion, or an order of the orbitals or charges."]}, "run_times": {"this_property": ["r²SCAN single point with exchange couplings (10 atoms, 9×9×9 k-mesh, spin-polarised): 3.7 min on 4 vCPUs (Intel Xeon).", "UppASD, classical Heisenberg Monte Carlo temperature scan with the model's ground state and spin waves (1 spin and 190 couplings per cell, supercells of some thousands of spins): 4.3 min on 2 vCPUs (AMD EPYC).", "Together these used 23 vCPU-minutes."]}}